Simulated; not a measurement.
{"series": "Dopants on 3.12% of the In sites of γ-InSe (5.3×10²⁰ cm⁻³)", "what_changes": "the dopant", "about": "These values are gathered from the members' own records, and the series may have further members that aren't given here. A pair of members is compared in the methods that have both. The methods disagree on it if two put it in opposite orders, each by more than any stated margin, and it's otherwise too close to tell if one is within that margin. Signs are counted likewise. A percentage is null where the mean size is within the margin. Agreement between methods doesn't show that they're right.", "quantities": [{"quantity": "free electrons for each dopant, with holes negative", "methods_and_checks": ["Plane-wave PAW calculations in VASP 6.6.1 (our patched build) of ordered supercells with the undoped lattice, on r²SCAN's structures (with rVV10 in a layered host), with no spin–orbit coupling. Our own script unfolds their bands onto the host's."], "agreement": {"margin": 0.15, "all methods": {"on_each_pair's_order": {"agree": 8, "disagree": 0, "too_close_to_tell": 2}}, "LAK against TASK": {"on_each_pair's_order": {"agree": 8, "disagree": 0, "too_close_to_tell": 2}, "mean_difference": 0.0, "mean_absolute_difference_as_percent_of_the_mean_size": 0.0}, "r²SCAN against TASK": {"on_each_pair's_order": {"agree": 2, "disagree": 0, "too_close_to_tell": 1}, "mean_difference": 0.0, "mean_absolute_difference_as_percent_of_the_mean_size": 0.0}, "HSE06 against TASK": {"on_each_pair's_order": {"agree": 1, "disagree": 0}, "mean_difference": 0.0, "mean_absolute_difference_as_percent_of_the_mean_size": 0.0}}}, {"quantity": "the gap between the cell's own filled and empty bands, at the undoped lattice, in eV", "methods_and_checks": ["Plane-wave PAW calculations in VASP 6.6.1 (our patched build) of ordered supercells with the undoped lattice, on r²SCAN's structures (with rVV10 in a layered host), with no spin–orbit coupling. Our own script unfolds their bands onto the host's. It's over the k-points that were run, and counts the dopant's own bands. It's negative where they overlap, and isn't given where the carriers are clearly free or a band is partly filled. "], "agreement": {"margin": 0.01, "all methods": {"on_each_pair's_order": {"agree": 1, "disagree": 0}}, "TASK against r²SCAN": {"on_each_pair's_order": {"agree": 1, "disagree": 0}, "mean_difference": 0.437, "mean_absolute_difference_as_percent_of_the_mean_size": 353.8}, "LAK against r²SCAN": {"on_each_pair's_order": {"agree": 1, "disagree": 0}, "mean_difference": 0.318, "mean_absolute_difference_as_percent_of_the_mean_size": 257.1}}}, {"quantity": "the change in the gap between the host's band edges, at the undoped lattice, in eV", "methods_and_checks": ["Plane-wave PAW calculations in VASP 6.6.1 (our patched build) of ordered supercells with the undoped lattice, on r²SCAN's structures (with rVV10 in a layered host), with no spin–orbit coupling. Our own script unfolds their bands onto the host's. None of these functionals has the carriers' dynamical screening, which narrows a real doped crystal's gap, and only the hybrid has part of their exchange. The gap's narrowing by carriers missed our check: for Si in β-Ga₂O₃ and Zn in GaAs, HSE06 gave only about 12% of that inferred from measurements, and the meta-GGAs about 5%. For 11 isovalent dopants in tetrahedral hosts and In₂O₃, HSE06's change of gap, with the lattice free, always had the measured sign, and a median error of 0.02 eV, or 18% (15 to 34% in the meta-GGAs). It missed our check on the differences between one host's dopants. The array's shape matters. For 147 dopants in two shapes of cell, scaled to one concentration, r²SCAN's change of gap differed by a median of 0.012 eV (28% of it), and for one in ten by over 0.04 eV, or more than its own size. The edges are the host's own, at Z and at Z, and each is the mean of any states that the dopant splits, at one k-point of the cell. Its own states, a split-off one or another valley may lie further into the gap."], "agreement": {"margin": 0.01, "all methods": {"on_each_pair's_order": {"agree": 1, "disagree": 0, "too_close_to_tell": 2}}, "TASK against r²SCAN": {"on_each_pair's_order": {"agree": 2, "disagree": 0, "too_close_to_tell": 1}, "mean_difference": -0.006, "mean_absolute_difference_as_percent_of_the_mean_size": 16.5}, "LAK against r²SCAN": {"on_each_pair's_order": {"agree": 2, "disagree": 0, "too_close_to_tell": 1}, "mean_difference": -0.007, "mean_absolute_difference_as_percent_of_the_mean_size": 19.3}, "HSE06 against r²SCAN": {"on_each_pair's_order": {"agree": 0, "disagree": 0, "too_close_to_tell": 1}, "mean_difference": -0.038, "mean_absolute_difference_as_percent_of_the_mean_size": 118.8}}}, {"quantity": "the change in the gap once the lattice is free, in eV", "methods_and_checks": ["Plane-wave PAW calculations in VASP 6.6.1 (our patched build) of ordered supercells with the undoped lattice, on r²SCAN's structures (with rVV10 in a layered host), with no spin–orbit coupling. Our own script unfolds their bands onto the host's. None of these functionals has the carriers' dynamical screening, which narrows a real doped crystal's gap, and only the hybrid has part of their exchange. The gap's narrowing by carriers missed our check: for Si in β-Ga₂O₃ and Zn in GaAs, HSE06 gave only about 12% of that inferred from measurements, and the meta-GGAs about 5%. For 11 isovalent dopants in tetrahedral hosts and In₂O₃, HSE06's change of gap, with the lattice free, always had the measured sign, and a median error of 0.02 eV, or 18% (15 to 34% in the meta-GGAs). It missed our check on the differences between one host's dopants. The array's shape matters. For 147 dopants in two shapes of cell, scaled to one concentration, r²SCAN's change of gap differed by a median of 0.012 eV (28% of it), and for one in ten by over 0.04 eV, or more than its own size. The edges are the host's own, at Z and at Z, and each is the mean of any states that the dopant splits, at one k-point of the cell. Its own states, a split-off one or another valley may lie further into the gap. To that is added the undoped host's change of gap, in r²SCAN+rVV10, under the strain that would free the doped cell."], "agreement": {"margin": 0.01, "all methods": {"on_each_pair's_order": {"agree": 2, "disagree": 0, "too_close_to_tell": 1}}, "TASK against r²SCAN": {"on_each_pair's_order": {"agree": 2, "disagree": 0, "too_close_to_tell": 1}, "mean_difference": -0.006, "mean_absolute_difference_as_percent_of_the_mean_size": 5.7}, "LAK against r²SCAN": {"on_each_pair's_order": {"agree": 2, "disagree": 0, "too_close_to_tell": 1}, "mean_difference": -0.00733, "mean_absolute_difference_as_percent_of_the_mean_size": 6.9}, "HSE06 against r²SCAN": {"on_each_pair's_order": {"agree": 1, "disagree": 0}, "mean_difference": -0.0375, "mean_absolute_difference_as_percent_of_the_mean_size": 39.9}}}, {"quantity": "the lattice's mean linear strain over the dopants' density, in Å³", "methods_and_checks": [{"for": ["Si"], "about": "r²SCAN+rVV10 in VASP 6.6.1 (our patched build): the stress of an ordered supercell, relaxed at the undoped lattice, over the host's stiffness. Against measured lattices, for 17 dopants in Si, Ge, diamond, GaAs, GaSb and two oxides, the median error in the strain over the dopants' density was 0.25 Å³, or 9%, with every sign right, which passed our check. In those oxides, Nb's in SrTiO₃ was 1% too large, and Sn's in In₂O₃ 37% too small. It has no layered host. "}, {"for": ["Zn", "Ge", "Cd", "Sn"], "about": "r²SCAN+rVV10 in VASP 6.6.1 (our patched build): the stress of an ordered supercell, relaxed at the undoped lattice, over the host's stiffness. Against measured lattices, for 17 dopants in Si, Ge, diamond, GaAs, GaSb and two oxides, the median error in the strain over the dopants' density was 0.25 Å³, or 9%, with every sign right, which passed our check. In those oxides, Nb's in SrTiO₃ was 1% too large, and Sn's in In₂O₃ 37% too small. It has no layered host."}]}, {"quantity": "the strain across c over the dopants' density, in Å³", "methods_and_checks": [{"for": ["Si"], "about": "r²SCAN+rVV10 in VASP 6.6.1 (our patched build): the stress of an ordered supercell, relaxed at the undoped lattice, over the host's stiffness. Against measured lattices, for 17 dopants in Si, Ge, diamond, GaAs, GaSb and two oxides, the median error in the strain over the dopants' density was 0.25 Å³, or 9%, with every sign right, which passed our check. In those oxides, Nb's in SrTiO₃ was 1% too large, and Sn's in In₂O₃ 37% too small. It has no layered host. "}, {"for": ["Zn", "Ge", "Cd", "Sn"], "about": "r²SCAN+rVV10 in VASP 6.6.1 (our patched build): the stress of an ordered supercell, relaxed at the undoped lattice, over the host's stiffness. Against measured lattices, for 17 dopants in Si, Ge, diamond, GaAs, GaSb and two oxides, the median error in the strain over the dopants' density was 0.25 Å³, or 9%, with every sign right, which passed our check. In those oxides, Nb's in SrTiO₃ was 1% too large, and Sn's in In₂O₃ 37% too small. It has no layered host."}]}, {"quantity": "the strain along c over the dopants' density, in Å³", "methods_and_checks": [{"for": ["Si"], "about": "r²SCAN+rVV10 in VASP 6.6.1 (our patched build): the stress of an ordered supercell, relaxed at the undoped lattice, over the host's stiffness. Against measured lattices, for 17 dopants in Si, Ge, diamond, GaAs, GaSb and two oxides, the median error in the strain over the dopants' density was 0.25 Å³, or 9%, with every sign right, which passed our check. In those oxides, Nb's in SrTiO₃ was 1% too large, and Sn's in In₂O₃ 37% too small. It has no layered host. "}, {"for": ["Zn", "Ge", "Cd", "Sn"], "about": "r²SCAN+rVV10 in VASP 6.6.1 (our patched build): the stress of an ordered supercell, relaxed at the undoped lattice, over the host's stiffness. Against measured lattices, for 17 dopants in Si, Ge, diamond, GaAs, GaSb and two oxides, the median error in the strain over the dopants' density was 0.25 Å³, or 9%, with every sign right, which passed our check. In those oxides, Nb's in SrTiO₃ was 1% too large, and Sn's in In₂O₃ 37% too small. It has no layered host."}]}, {"quantity": "the Fermi level's depth into the valence band, in eV", "methods_and_checks": ["Plane-wave PAW calculations in VASP 6.6.1 (our patched build) of ordered supercells with the undoped lattice, on r²SCAN's structures (with rVV10 in a layered host), with no spin–orbit coupling. Our own script unfolds their bands onto the host's. The rise of the absorption edge, or of the Fermi level over the valence edge, missed our check: for 10 donors in oxides and GaN, HSE06's was always above the measured one, by a median of 0.24 eV, or 82%, and the meta-GGAs' by 0.23 to 0.29 eV. It had the right order in 39 of the 41 pairs of one lab's samples that differ by over 0.05 eV. Between two shapes of cell, for 120 donors and acceptors in r²SCAN, the dopant's effect on the Fermi level differed by a median of 0.006 eV (2% of its depth), and for one in ten by over 0.04 eV (9%). Its effect on the mass differed by under 4% of the mass for nine in ten. "], "agreement": {"margin": 0.03, "all methods": {"on_each_pair's_order": {"agree": 0, "disagree": 0, "too_close_to_tell": 1}}, "TASK against r²SCAN": {"on_each_pair's_order": {"agree": 0, "disagree": 0, "too_close_to_tell": 1}, "mean_difference": 0.0075, "mean_absolute_difference_as_percent_of_the_mean_size": 2.6}, "LAK against r²SCAN": {"on_each_pair's_order": {"agree": 0, "disagree": 0, "too_close_to_tell": 1}, "mean_difference": -0.0045, "mean_absolute_difference_as_percent_of_the_mean_size": 1.6}}}, {"quantity": "the holes' optical mass, in free electron masses", "methods_and_checks": ["Plane-wave PAW calculations in VASP 6.6.1 (our patched build) of ordered supercells with the undoped lattice, on r²SCAN's structures (with rVV10 in a layered host), with no spin–orbit coupling. Our own script unfolds their bands onto the host's. The masses missed our check against measured plasma energies: for 10 pairs of host and dopant, HSE06's median error was 32%, and the meta-GGAs' 19 to 34%. In HSE06, Mo in In₂O₃ got no mass, and counts as a miss. P in Ge was within 1%, Sn in In₂O₃ about 10% too light, C in GaAs 45% too heavy, and Nb in SrTiO₃ 65% too light. Two labs' masses for Al in ZnO themselves differ by a factor of 1.8. Between two shapes of cell, for 120 donors and acceptors in r²SCAN, the dopant's effect on the Fermi level differed by a median of 0.006 eV (2% of its depth), and for one in ten by over 0.04 eV (9%). Its effect on the mass differed by under 4% of the mass for nine in ten."], "agreement": {"margin": 0.04, "all methods": {"on_each_pair's_order": {"agree": 0, "disagree": 0, "too_close_to_tell": 1}}, "TASK against r²SCAN": {"on_each_pair's_order": {"agree": 0, "disagree": 0, "too_close_to_tell": 1}, "mean_difference": 0.037, "mean_absolute_difference_as_percent_of_the_mean_size": 6.6}, "LAK against r²SCAN": {"on_each_pair's_order": {"agree": 0, "disagree": 0, "too_close_to_tell": 1}, "mean_difference": 0.015, "mean_absolute_difference_as_percent_of_the_mean_size": 2.7}}}, {"quantity": "the holes' optical mass over that of the undoped host's rigid bands with as many, less one, in %"}, {"quantity": "the rise of the vertical absorption edge with holes, at the undoped lattice, in eV", "methods_and_checks": ["Plane-wave PAW calculations in VASP 6.6.1 (our patched build) of ordered supercells with the undoped lattice, on r²SCAN's structures (with rVV10 in a layered host), with no spin–orbit coupling. Our own script unfolds their bands onto the host's. None of these functionals has the carriers' dynamical screening, which narrows a real doped crystal's gap, and only the hybrid has part of their exchange. The rise of the absorption edge, or of the Fermi level over the valence edge, missed our check: for 10 donors in oxides and GaN, HSE06's was always above the measured one, by a median of 0.24 eV, or 82%, and the meta-GGAs' by 0.23 to 0.29 eV. It had the right order in 39 of the 41 pairs of one lab's samples that differ by over 0.05 eV."], "agreement": {"margin": 0.03, "all methods": {"on_each_pair's_order": {"agree": 0, "disagree": 0, "too_close_to_tell": 1}}, "TASK against r²SCAN": {"on_each_pair's_order": {"agree": 0, "disagree": 0, "too_close_to_tell": 1}, "mean_difference": -0.0065, "mean_absolute_difference_as_percent_of_the_mean_size": 1.2}, "LAK against r²SCAN": {"on_each_pair's_order": {"agree": 0, "disagree": 0, "too_close_to_tell": 1}, "mean_difference": -0.02, "mean_absolute_difference_as_percent_of_the_mean_size": 3.7}}}, {"quantity": "the scattering potential for holes, in eV Å³", "methods_and_checks": ["Plane-wave PAW calculations in VASP 6.6.1 (our patched build) of ordered supercells with the undoped lattice, on r²SCAN's structures (with rVV10 in a layered host), with no spin–orbit coupling. Our own script unfolds their bands onto the host's. The array folds host states near the valence edge onto each other, and the dopant's self-consistent potential mixes them. The scattering potential is the root-mean-square matrix element between those that first become nearly level, about 0.36 eV from the edge and 0.52 Å⁻¹ apart, times the cell's volume. Where a second band is nearly level at the same wavevector, the mean includes the element with it too, which may be zero by symmetry. In the Born approximation the rate of scattering between them goes as its square. It isn't a mobility, and says nothing of scattering between other states. It's left out where the dopant mixes them strongly with further levels. It hasn't been checked against measurements."], "agreement": {"margin": 10.0, "all methods": {"on_each_pair's_order": {"agree": 1, "disagree": 0}}, "TASK against r²SCAN": {"on_each_pair's_order": {"agree": 1, "disagree": 0}, "mean_difference": 10.0, "mean_absolute_difference_as_percent_of_the_mean_size": 7.1}, "LAK against r²SCAN": {"on_each_pair's_order": {"agree": 1, "disagree": 0}, "mean_difference": 5.0, "mean_absolute_difference_as_percent_of_the_mean_size": 3.6}}}]}